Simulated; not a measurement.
{"formula": "SrLaMnTaO6", "space_group": "Pc", "property": "surface energy and band edges", "of": {"face": "(1 0 -1)", "terminations": ["O, with O at 0.51 Å beneath it as cut", "O, with O at 0.46 Å beneath it as cut"]}, "method": {"name": "r²SCAN+U (U = 1.7 eV on Mn) on a slab, with HSE06 for the band edges that are marked so", "program": "dft", "known_error": "We haven't tested such a face's values against measurement."}, "notes": ["The slab was started in the crystal's magnetic order, and no other was tried at the face.", "The moments are sizes, for each element's outermost atoms, however deep those lie. Each is within a sphere whose radius is about 0.4 of its atom's shortest bond, so a change in that bond at the face changes the value by that alone.", "The cut isn't flat, but goes round some atoms.", "The slab's two sides differ, so its energy and stress are their means, and any pair of numbers is in the order of the terminations.", "With a U, the d or f electrons at a face may have several states, and no other was sought.", "The slab is bare and stoichiometric. A learned potential (PET-OMat) chose its cut and starting positions, from which r²SCAN+U relaxed it, with its middle held. A reconstruction may have been missed.", "The values leave out spin–orbit coupling.", "The remaining notes are on the crystal's structure and ground state.", "In our tests on oxides of divalent Mn or Ni, the gap in r²SCAN with a U was mostly too narrow, by up to 1.8 eV.", "r²SCAN+U can choose the wrong magnetic order, or give one to a crystal that really has none."], "caution": "Some of these results are doubtful; see the notes after them.", "structure": {"cell": {"a": 5.681, "b": 5.791, "c": 9.863, "beta": 125.13}, "sites": [["Sr", "2a", 0, 0.2137, 0], ["La", "2a", 0.4795, 0.2973, 0.4973], ["Mn", "2a", 0.2414, 0.2455, 0.7498], ["Ta", "2a", 0.7424, 0.2467, 0.2502], ["O", "2a", 0.0751, 0.0564, 0.2978], ["O", "2a", 0.4303, 0.4508, 0.2131], ["O", "2a", 0.5089, 0.038, 0.7021], ["O", "2a", 0.5799, 0.2793, 0.0124], ["O", "2a", 0.8865, 0.2251, 0.4894], ["O", "2a", 0.9933, 0.48, 0.7975]], "relaxed_in": "r²SCAN+U (U = 1.7 eV on Mn)", "starting_structure": "a calculated one from the Materials Project", "slab": {"atoms": 120, "thickness_A": 17.0, "surface_cell": {"a": 9.93, "b": 9.93, "gamma": 108.6}}}, "values": {"mean_surface_energy_J_per_m2": 1.23, "ionisation_energy_eV": null, "electron_affinity_eV": null, "mean_tensile_surface_stress_averaged_over_directions_N_per_m": 1.1, "outer_atoms_move_out_from_slab_middle_A": [{"O": -0.26}, {"O": -0.33}], "moment_within_spheres_of_topmost_atoms_μB": [{"Mn": 3.93}, {"Mn": 3.95}], "their_moment_within_spheres_in_the_crystal_μB": [{"Mn": 4.22}, {"Mn": 4.22}]}, "ground_state": {"method": "r²SCAN+U", "program": "dft", "energy_above_hull_meV_per_atom": 0, "magnetic_order": "antiferromagnetic"}, "notes_on_the_results": {"notes": ["Once relaxed, the slab seems to have an electric field inside, which tilts its levels from one face to the other. So its levels are unreliable, and aren't given as values.", "The cut breaks 8.6 La–O (2.39 to 2.80 Å), 8.6 Mn–O (2.17 to 2.20 Å) and 8.6 Sr–O (2.49 to 2.86 Å) bonds per nm², for the two new faces together.", "Another cut of this face, which the learned potential puts about as low or lower, wasn't calculated to the end or failed a check."]}, "run_times": {"this_property": ["The learned potential PET-OMat, first guess at the structure, which DFT may not use (40 atoms): 11 s on 4 vCPUs (AMD EPYC).", "The learned potential PET-OMat, screening and relaxations of candidate slabs, 5 runs: from 85 s (at most 96 atoms, 1 face) to 7.6 min (at most 200 atoms, 10 faces) on 16 vCPUs, summing to 14 min.", "r²SCAN+U relaxation in a fixed cell, 8 runs (spin-polarised, cell with vacuum): from 1.8 min (80 atoms, 3 k-points, 9 steps) to 7.7 min (80 atoms, 28 k-points, 6 steps) on 16 vCPUs (AMD EPYC), summing to 26 min.", "r²SCAN+U relaxation in a fixed cell (120 atoms, 28 k-points, spin-polarised, cell with vacuum, 7 steps): 11 min on 32 vCPUs (AMD EPYC).", "r²SCAN+U single point, 23 runs (spin-polarised): from 32 s (40 atoms, 24 k-points) to 12 min (80 atoms, 60 k-points, cell with vacuum) on 16 vCPUs, summing to 90 min.", "r²SCAN+U single point, 5 runs (120 atoms, spin-polarised, cell with vacuum): from 13 min (60 k-points) to 21 min (50 k-points) on 32 vCPUs (AMD EPYC), summing to 79 min.", "r²SCAN+U single point with band energies, 5 runs (spin-polarised): from 19 s (40 atoms, 12 k-points, bands at 1 k-point) to 10 min (120 atoms, 8 k-points, bands at 22 k-points, cell with vacuum) on 16 vCPUs (AMD EPYC), summing to 30 min.", "HSE06 single point with band energies (40 atoms, 12 k-points, bands at 4 k-points, spin-polarised): 2.2 min on 16 vCPUs (AMD EPYC).", "HSE06 single point, 4 runs (80 atoms, spin-polarised, cell with vacuum): from 4.2 min (3 k-points) to 17 min (12 k-points) on 16 vCPUs (AMD EPYC), summing to 34 min.", "Together these used 100 vCPU-hours.", "These runs were for 7 cuts of its faces together."]}}